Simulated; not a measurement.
{"fragment": "AlCl2F", "formula": "AlCl2F", "face": "Al₃Ta(110)", "about": "Part of a network of reactions for the thermal atomic layer deposition of Al3Ta on itself. The slab was cut from the crystal at rev-vdW-DF2's lattice (a = 3.846, c = 8.550 Å), and is 8.1 Å thick, with its lowest 57% of atoms held and Al outermost. In rev-vdW-DF2 it had the lowest surface energy of 23 endings of 9 low-index faces that aren't polar, each in its smallest cell, at chemical potentials midway between those of the film's equilibria with its two neighbouring solids. In rev-vdW-DF2's tests of this slab with Cl, CO and an adatom, a finer k-mesh than the energies' moved an energy of adsorption by up to 0.01 eV (0.7%), a wider cell (where the site was the same) by 0.01 eV (0.6%), and more held layers by 0.04 eV (2.3%), where the percentages are of those energies' mean size.", "method": "Plane-wave PAW DFT. rev-vdW-DF2 made the structures and vibrations, from starts that learned potentials proposed, and r²SCAN+rVV10, optB88-vdW and RPBE are single points on those structures. optB88-vdW is close kin to rev-vdW-DF2, so their agreement shows little, and RPBE has no dispersion, so it binds large fragments too weakly. A star marks what is adsorbed. Each fragment is alone in its cell on a clean face, where a film that grows is crowded and rough. Energies are electronic, with no zero-point energy unless they say so. The slab is Al66Ta18, with its lowest 48 atoms held, in a cell of 1.40 nm² by 25 Å, with a dipole correction. Its k-mesh is 2×2 shifted for structures and 3×3 for energies, which are extrapolated from a Gaussian smearing of 0.2 eV. Each energy had a search for lower electronic states. rev-vdW-DF2's also tested for a magnet, and the other methods have spin only where it found one. Free molecules and solids were relaxed in rev-vdW-DF2 too, in cells and meshes of their own, and each method has one cutoff for them and the slab. Atoms count as bonded within 1.22 times the sum of their covalent radii plus 0.1 Å, and hollows of different stacking aren't told apart. Wavenumbers are with the slab held still, so by the reduced mass the stretch of a bond to one of its atoms is too low, by up to about half where that atom is much the lighter.", "search": "The learned potential PET-MAD relaxed 112 starts, which were made by docking it at random sites. It then tried 64 changes to the lowest. Another learned potential relaxed 144 more starts. DFT relaxed 4 of the proposed structures.", "known_errors": ["Against 9 binding energies of H, O and small molecules on Ru, Rh and Ir, derived from measurements, the mean absolute error was 0.33 eV (29% of the mean size) in rev-vdW-DF2, 0.49 (43%) in r²SCAN+rVV10, 0.33 (29%) in optB88-vdW and 0.29 (25%) in RPBE. In rev-vdW-DF2, all of them were too strong. RPBE's error is mostly that of NH₃ and two alkanes, which it binds too weakly or not at all. In rev-vdW-DF2, 7 differences between them of over 0.2 eV (0.61 on average) were 25% off, and 100% had the right sign. So rev-vdW-DF2 missed our pass mark (0.2 eV and 25%, with differences under 50% off and 85% right in sign). Trends between faces are barely tested. No measured case had a halogen, a precursor or a large ligand, or was on Mo or a compound.", "In all 26 whole reactions that were checked against tabulated enthalpies (of metal halides, carbonyls and RuO₄), all four methods put the way from the gaseous precursor to the film too far uphill, by a mean 1.6 to 1.9 eV a molecule (47% to 57% of the mean size). Their spread doesn't show this error, and how it's shared among the steps is unknown.", "A random 75 early fragments were searched again, about three times as hard and from another seed. In rev-vdW-DF2 that found a state over 0.1 eV lower (3% of a mean formation energy) in 6 of them, by at most 0.8 eV. The larger ones among them had had about 50 to 65 starts on PET-MAD, where later ones have 112."], "first_starts_that_became_something_else_on_PET-MAD": {"AlClF* + Cl*": 11, "AlCl2* + F*": 2, "AlF* + 2 Cl*": 1}, "adsorption_energy_eV": {"reaction": "AlCl2F(g) → AlCl2F*", "rev-vdW-DF2": -2.39, "r²SCAN+rVV10": -2.59, "optB88-vdW": -2.39, "RPBE": -1.61, "range": "0.98 eV, 44% of their mean size (0.20 eV without RPBE)", "signs": "agree"}, "formation_energy_eV": {"reaction": "Al(solid) + 2 HCl(g) + HF(g) → AlCl2F* + 1.5 H2(g)", "rev-vdW-DF2": -5.64, "r²SCAN+rVV10": -5.94, "optB88-vdW": -5.94, "RPBE": -4.72, "range": "1.22 eV, 22% of their mean size (0.30 eV without RPBE)", "signs": "agree"}, "desorption": {"about": "Whole, by detailed balance with an ideal gas, assuming that every collision sticks with no barrier, on 15 sites a nm². It may react sooner. The adsorbate's atoms vibrate harmonically on a rigid slab, with imaginary modes and those under 50 cm⁻¹ raised to that, which understates the entropy of what is loosely bound.", "°C": [200, 300, 400], "rev-vdW-DF2_zero_point_change_on_adsorbing_eV": 0.01, "free_energy_of_adsorption_at_10_Pa_eV": {"rev-vdW-DF2": [-1.07, -0.81, -0.55], "r²SCAN+rVV10": [-1.27, -1.01, -0.75], "optB88-vdW": [-1.07, -0.81, -0.55], "RPBE": [-0.3, -0.03, 0.23]}, "log10_rate_constant_per_s": {"rev-vdW-DF2": [-7.6, -3.3, -0.3], "r²SCAN+rVV10": [-9.6, -5.0, -1.8], "optB88-vdW": [-7.6, -3.3, -0.3], "RPBE": [0.7, 3.5, 5.5], "range": [10.3, 8.5, 7.3], "range_without_RPBE": [2.0, 1.7, 1.5]}}, "in_rev-vdW-DF2": {"bonded": "Al to 4 Al and 1 Ta; Cl to 1 Al; F to 1 Al", "bonds_to_the_slab_Å": {"Al1–Ta(s)": [2.73], "Al1–Al(s)": [2.8, 2.96, 2.97, 3.13], "Cl2–Al(s)": [2.45], "F4–Al(s)": [1.89]}, "own_bonds_Å": {"Al1–Cl2": 2.3, "Al1–Cl3": 2.17, "Al1–F4": 1.85}, "bader_charge_e": -0.97, "bader_charges_e": {"Al1": 1.67, "Cl2": -0.86, "Cl3": -0.82, "F4": -0.96}, "work_function_eV": {"clean": 4.01, "with_it": 4.51}, "d_band_centre_of_the_bonded_atoms_when_clean_eV": 0.47, "largest_move_of_a_slab_atom_Å": 0.12, "wavenumbers_cm-1": "35 67 74 103 154 170 185 207 323 363 452 473", "poses_and_their_eV_above_it_on_the_structures_mesh": [["Al to 4 Al and 1 Ta; Cl to 1 Al; F to 1 Al", 0.0], ["Al to 4 Al and 1 Ta; Cl to 1 Al (×2)", 0.16]], "structure_Å": "Al1 0.00 0.00 1.49; Cl2 -1.14 1.73 2.47; Cl3 1.65 -0.45 2.82; F4 -1.14 -1.40 1.87; Ta(s) 0.13 0.12 -1.23; Al(s) 1.53 -2.02 -0.05; Al(s) -1.27 2.28 0.09; Al(s) -1.30 -2.05 0.10; Al(s) 1.52 2.26 -0.06"}, "run_times": ["a search for a fragment's poses with the learned potential PET-MAD (88 atoms): 327 s on 16 vCPUs (AMD EPYC).", "relaxations with a learned potential, and not DFT (88 atoms): 19 s on one shared H100.", "rev-vdW-DF2 relaxation of a slab, 5 runs (84 to 88 atoms): 35 to 221 s each on 16 vCPUs (AMD EPYC, Intel Xeon).", "rev-vdW-DF2 single point on a slab, with a search for lower electronic states, 3 runs (84 to 88 atoms): 18 to 240 s each on 16 vCPUs (AMD EPYC).", "r²SCAN+rVV10 single point on a slab, with a search for lower electronic states, 2 runs (84 to 88 atoms): 126 to 150 s each on 16 vCPUs (AMD EPYC).", "optB88-vdW single point on a slab, with a search for lower electronic states, 2 runs (84 to 88 atoms): 29 to 58 s each on 16 vCPUs (AMD EPYC).", "RPBE single point on a slab, with a search for lower electronic states, 2 runs (84 to 88 atoms): 28 to 111 s each on 16 vCPUs (AMD EPYC, Intel Xeon).", "rev-vdW-DF2 force constants of an adsorbate by finite differences in the DFT code (88 atoms): 332 s on 16 vCPUs (AMD EPYC)."]}